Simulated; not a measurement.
{"series": "Guests put into the same voids of amorphous Ta₃₉Al₁₄N₄₇, in which only the guest changes", "guest": "Ge", "host": "amorphous Ta₃₉Al₁₄N₄₇", "what": "One extra Ge atom, put in turn into each cell's roomiest void and the roomiest that lies 4.5 Å or more from that, and the lowest way that was found out of the place in which it comes to rest. That can be the site of a host atom, which it has pushed away. These are single hops, often uphill or with neighbours moving too, and not a path across the film.", "method": "Plane-wave PAW DFT in our DFT code, in neutral cells at the host's own lattice, with a Gaussian smearing of 0.1 eV and no vibrational terms. r²SCAN relaxed the atoms to about 0.025 eV/Å, and ran climbing-image elastic bands to 0.06, at the one k-point (¼, ¼, ¼) and without the program's default test that a top has only one unstable direction. Its energies are single points with a search for lower electronic states, on a shifted 2×2×2 mesh, with a smooth cutoff centred on 510 eV, and are extrapolated to no smearing. PBEsol and RPBE have the same structures, scaled to the host's volume in that functional, with no relaxation or search of their own, so a very low barrier can come out negative. They start from r²SCAN's state, or for a foreign guest from V to Ni afresh, with a moment on it.", "search": "The learned potential PET-MAD-S 1.6 let the guest fall, up to six times, to any lower state that it found within 2 Å or behind a barrier under 0.3 eV. It then pulled it in up to 16 directions until it rested in a well 2 Å or more away, and relaxed up to six of those paths. r²SCAN ran up to four of the lowest. From r²SCAN's start, another learned potential then made bands to up to 32 points around the guest, and r²SCAN ran up to three of the lowest. Where r²SCAN met a lower start, both searches proposed again from there, for up to six rounds in all. r²SCAN's lowest band from the last start that moves the guest 1.8 Å or more is given, with any that ends in a well preferred.", "definitions": "The solution energy is the cell's with the guest, less the host's and that of an atom of the guest's element. Where the host relaxed to a lower state once the guest was taken out, that state is the reference (host_settled_by_eV). The barrier is the path's top over its start, and the top over the element is the sum of those two. Any settling of the glass along the path counts in its top and end. An element's reference is its crystal, relaxed in each functional: diamond-type Ge. A rate is (kT/h) exp(−barrier/kT), with that prefactor assumed, for a guest that is already at the start. It ignores the hop back, and so is no rate of diffusion. Neighbours lie within 0.45 Å of the sum of the two covalent radii. Charges and volumes are Bader's, and are null where the program warned of unstable basins at or beside the guest, and for Be, whose charges proved erratic. Moments are Hirshfeld's, and in a host that is otherwise no magnet a small one on the cell alone may be an artefact. atoms_near lists those within 3.6 Å of the guest, by their x, y and z from it in Å. band is at the one k-point, and gives each image's distance of the guest from its start in Å, and its energy in eV. Of the other bands, an unfinished one was usually stopped as too high, so its top is no saddle, and one to no well ends under 0.05 eV below its top. band's_warnings are the program's own codes. estimated_change_at_a_relaxed_volume_eV comes from the pressures and the bulk modulus, and isn't included in any value.", "lab_check": "This missed its check. It rests on three loose measurements of Cu's activation energy, with a mark of 25% on average. The last probably includes the energy of solution, and our mean top over the element is 58% under it. We found no value that we could use for amorphous Ta–N, Ta–Si–N, Ti–Si–N, W–N or a carbide. In 32 scored cases in metallic glasses the same barrier was on average 53% off, and too low in all. So these single hops' barriers and rates shouldn't be taken for those of long-range diffusion. No solution energy was checked.", "known_errors": "Sites differ, so in nitrides and carbides a case's mean solution energy has a standard error of about 0.24 eV (34% of its typical size), and its mean barrier one of 0.23 eV (18%). In other hosts those are 0.16 eV (26%) and 0.18 eV (16%). A missed path leaves a barrier too high, and a missed site leaves a solution energy too high and usually its barrier too low. A settling of the glass that no run exposed counts as binding, and leaves a solution energy too low. The later rounds of the search lowered the first round's top by over 0.1 eV in 161 of 791 voids. In 5% of hops the motion across the top is chiefly the host's, so the barrier of the guest's own step may differ. In 15 cases, a search twice as hard from another seed moved 90 solution energies by a mean of 0.24 eV (31% of their mean size): 22 down and 14 up by over 0.1 eV, and at worst by 2.0. It moved 88 barriers by a mean of 0.29 eV (22% of their mean size): 22 down and 24 up by over 0.1 eV, and at worst by 2.5. It moved those 15 cases' mean barriers by a mean of 0.16 eV (12% of their mean size). Going from the one k-point to the mesh moved 1309 barriers of voids and vacancies by a mean of 0.05 eV (5% of their mean size), and a 3×3×3 mesh then moved 16 voids' barriers by a mean of 0.02 eV (1% of their mean size). VASP's r²SCAN, on the same structures, differed from 23 barriers by a mean of 0.005 eV (0.5% of their mean size). The test of a top's order left 13 voids' barriers unchanged, 12 of them in metallic glasses. Three more, in trial cells of nitrides, gave no comparison, as the repeat found a lower start. No larger cell was tried.", "the_host": {"cells": "3 periodic cells with no surface, chosen from four or five for a low energy and no strong Bragg peak, though so small a cell can be partly ordered or demixed. Learned potentials quenched them from the melt (NEP89, under 1 GPa, at about 500 and 600 K/ps; PET-MAD-S 1.6 at about 200 K/ps), with springs to keep hot anions from pairing. The learned PET-MAD-S 1.6 annealed each briefly and kept whichever of 430 or more local disturbances, swaps of unlike atoms among them, lowered it, and r²SCAN relaxed it to about zero stress. Such a glass can still settle further, and a deposited film can be more porous, less pure or crystalline.", "atoms_in_a_cell": {"Al": 16, "N": 52, "Ta": 44}, "in_r²SCAN_without_spin": {"density_g_cm3": 11.05, "one_cell's_rough_bulk_modulus_GPa": 220, "states_at_the_Fermi_level_per_eV_and_atom": 0.23}}, "over_the_voids": {"solution_energy_eV": {"count": 6, "mean": {"r²SCAN": 2.36, "PBEsol": 1.88, "RPBE": 2.25}, "r²SCAN's_range": [0.85, 3.75], "r²SCAN's_standard_error": 0.45, "methods'_agreement_beyond_0.05_eV": {"on_each_member's_sign": {"agree": 6, "disagree": 0}, "on_each_pair's_order": {"agree": 15, "disagree": 0}}}, "barrier_eV": {"count": 6, "mean": {"r²SCAN": 1.03, "PBEsol": 1.02, "RPBE": 0.9}, "r²SCAN's_range": [2.14], "r²SCAN's_standard_error": 0.24, "methods'_agreement_beyond_0.05_eV": {"on_each_member's_sign": {"agree": 6, "disagree": 0}, "on_each_pair's_order": {"agree": 11, "disagree": 2, "too_close_to_tell": 2}}}, "top_over_the_element_eV": {"count": 6, "mean": {"r²SCAN": 3.39, "PBEsol": 2.9, "RPBE": 3.15}, "r²SCAN's_range": [1.96, 4.54], "r²SCAN's_standard_error": 0.41, "methods'_agreement_beyond_0.05_eV": {"on_each_member's_sign": {"agree": 6, "disagree": 0}, "on_each_pair's_order": {"agree": 15, "disagree": 0}}}}, "voids": [{"cell": 1, "solution_energy_eV": {"r²SCAN": 3.4, "PBEsol": 2.67, "RPBE": 3.27}, "barrier_eV": {"r²SCAN": 0.64, "PBEsol": 0.6, "RPBE": 0.45}, "top_over_the_element_eV": {"r²SCAN": 4.04, "PBEsol": 3.27, "RPBE": 3.72}, "end_over_start_eV": {"r²SCAN": 0.28, "PBEsol": 0.28, "RPBE": -0.03}, "log10_of_the_hop's_rate_per_s": {"100 °C": {"r²SCAN": 4.2, "PBEsol": 4.8, "RPBE": 6.8, "spread": 2.6}, "400 °C": {"r²SCAN": 8.3, "PBEsol": 8.7, "RPBE": 9.8, "spread": 1.5}}, "in_r²SCAN": {"start's_distance_from_the_void_Å": 2.5, "at_the_start": {"neighbours": {"Al": {"count": 1, "shortest_Å": 2.51, "mean_Å": 2.51}, "Ta": {"count": 7, "shortest_Å": 2.48, "mean_Å": 2.74}}, "charge_e": -1.09, "volume_Å³": 18.9, "moment_μB": 0.0, "atoms_near": "N 1.23 1.22 -1.68; Ta -0.94 1.41 1.82; Al 0.10 2.43 -0.59; Ta 1.23 -2.19 0.67; Ta -1.54 -1.79 1.10; Ta -1.19 -1.62 -1.74; Ta 1.68 -0.95 -1.93; Ta -2.41 1.12 -0.98; N -2.77 -0.95 -0.49; N 0.67 -2.63 -1.35; N 2.87 -1.06 -0.22; Ta -0.20 0.73 -3.15; N 2.05 -1.32 2.41; N -1.14 2.34 -2.29"}, "host_atoms_displaced_over_1_Å_at_the_start": {"N": 3}, "rise_in_the_cell's_pressure_on_insertion_GPa": 1.44, "estimated_change_at_a_relaxed_volume_eV": {"solution_energy": -0.03, "barrier": -0.04}, "at_the_top": {"neighbours": {"Al": {"count": 1, "shortest_Å": 2.5, "mean_Å": 2.5}, "Ta": {"count": 7, "shortest_Å": 2.5, "mean_Å": 2.81}}, "charge_e": null, "moment_μB": 0.0}, "moving_most_across_the_top": "the guest", "at_the_end": {"neighbours": {"Al": {"count": 3, "shortest_Å": 2.52, "mean_Å": 2.6}, "N": {"count": 1, "shortest_Å": 2.17, "mean_Å": 2.17}, "Ta": {"count": 3, "shortest_Å": 2.44, "mean_Å": 2.74}}, "charge_e": null, "moment_μB": 0.0}, "jump_Å": 2.41, "neighbours_left_behind": 5, "other_atoms_that_moved_over_1_Å": ["N 1.6", "Al 1.4", "N 1.3", "N 1.3", "N 1.0"], "band": [[0.0, 0.0], [0.2, 0.08], [0.2, 0.38], [0.2, 0.35], [0.2, 0.44], [0.3, 0.51], [0.4, 0.47], [0.8, 0.56], [1.1, 0.34], [1.6, 0.49], [2.4, 0.35]], "band's_warnings": ["neb_end_point"], "other_bands'_tops_eV": ["1.47", "1.55", "3.27 (unfinished)", "3.70 (unfinished)", "3.99 (unfinished)"], "proposed_paths_that_gave_no_band": 1, "moved_with_spin": false, "rise_in_the_cell's_pressure_from_start_to_top_GPa": 0.61}}, {"cell": 1, "doubts": ["Some of these results are doubtful; see the notes after them."], "solution_energy_eV": {"r²SCAN": 3.75, "PBEsol": 3.04, "RPBE": 3.52}, "barrier_eV": {"r²SCAN": 0.79, "PBEsol": 1.11, "RPBE": 0.63}, "top_over_the_element_eV": {"r²SCAN": 4.54, "PBEsol": 4.15, "RPBE": 4.16}, "end_over_start_eV": {"r²SCAN": -0.44, "PBEsol": 0.16, "RPBE": -0.51}, "log10_of_the_hop's_rate_per_s": {"100 °C": {"r²SCAN": 2.2, "PBEsol": -2.1, "RPBE": 4.3, "spread": 6.4}, "400 °C": {"r²SCAN": 7.2, "PBEsol": 4.8, "RPBE": 8.4, "spread": 3.6}}, "in_r²SCAN": {"start's_distance_from_the_void_Å": 0.7, "at_the_start": {"neighbours": {"Al": {"count": 3, "shortest_Å": 2.57, "mean_Å": 2.7}, "N": {"count": 2, "shortest_Å": 1.89, "mean_Å": 1.95}, "Ta": {"count": 4, "shortest_Å": 2.51, "mean_Å": 2.74}}, "charge_e": 0.08, "volume_Å³": 15.4, "moment_μB": 0.0, "atoms_near": "N -0.59 0.24 1.78; N -0.64 -1.80 -0.63; Ta 2.23 1.08 -0.42; Al -0.83 2.17 -1.09; Ta 1.37 -0.47 2.23; Al -1.79 -0.81 -1.86; N 2.37 -1.02 -1.10; Al 1.14 -2.38 -1.03; Ta -1.48 -1.64 1.80; Ta -0.14 2.37 1.71; N -2.28 1.06 -1.66; N 0.70 1.94 -2.21; N -3.04 -0.50 0.92; N 0.51 -2.52 1.99; N -1.96 2.51 0.73; Al -3.09 1.15 0.08; N 2.93 0.65 1.48; N 1.50 3.11 0.59"}, "host_atoms_displaced_over_1_Å_at_the_start": {"N": 1}, "rise_in_the_cell's_pressure_on_insertion_GPa": 1.88, "estimated_change_at_a_relaxed_volume_eV": {"solution_energy": -0.06, "barrier": -0.15}, "at_the_top": {"neighbours": {"Al": {"count": 4, "shortest_Å": 2.42, "mean_Å": 2.62}, "N": {"count": 1, "shortest_Å": 2.15, "mean_Å": 2.15}, "Ta": {"count": 2, "shortest_Å": 2.44, "mean_Å": 2.67}}, "charge_e": -0.82, "volume_Å³": 20.7, "moment_μB": 0.0}, "moving_most_across_the_top": "N, 2.2 Å from the guest", "at_the_end": {"neighbours": {"Al": {"count": 3, "shortest_Å": 2.35, "mean_Å": 2.4}, "Ta": {"count": 2, "shortest_Å": 2.44, "mean_Å": 2.82}}, "charge_e": -1.95, "volume_Å³": 26.9, "moment_μB": 0.0}, "jump_Å": 2.34, "neighbours_left_behind": 6, "other_atoms_that_moved_over_1_Å": ["N 3.1", "Al 1.2", "N 1.1"], "band": [[0.0, 0.0], [0.2, 0.55], [0.4, 0.48], [1.2, 0.41], [1.3, 0.52], [1.6, 0.84], [1.6, 0.36], [1.7, 0.35], [1.9, 0.66], [2.2, 0.09], [2.3, -0.34]], "other_bands'_tops_eV": ["1.11", "1.11", "1.30 (unfinished)", "1.66 (unfinished)"], "proposed_paths_that_gave_no_band": 1, "moved_with_spin": false, "rise_in_the_cell's_pressure_from_start_to_top_GPa": 1.56}, "notes_on_the_results": {"doubts": ["The motion across the top is chiefly that of other atoms, so the barrier of the hopping atom's own step may differ."]}}, {"cell": 2, "solution_energy_eV": {"r²SCAN": 0.85, "RPBE": 0.7}, "barrier_eV": {"r²SCAN": 1.11, "PBEsol": 1.06, "RPBE": 1.12}, "top_over_the_element_eV": {"r²SCAN": 1.96, "PBEsol": 1.5, "RPBE": 1.82}, "end_over_start_eV": {"r²SCAN": 0.85, "PBEsol": 1.09, "RPBE": 0.91}, "log10_of_the_hop's_rate_per_s": {"100 °C": {"r²SCAN": -2.1, "PBEsol": -1.5, "RPBE": -2.2, "spread": 0.7}, "400 °C": {"r²SCAN": 4.8, "PBEsol": 5.2, "RPBE": 4.8, "spread": 0.4}}, "in_r²SCAN": {"start's_distance_from_the_void_Å": 1.3, "at_the_start": {"neighbours": {"Al": {"count": 1, "shortest_Å": 2.82, "mean_Å": 2.82}, "Ta": {"count": 5, "shortest_Å": 2.59, "mean_Å": 2.83}}, "charge_e": -0.75, "volume_Å³": 21.1, "moment_μB": 0.0, "atoms_near": "N -1.55 -0.90 1.78; Ta 0.73 -1.85 -1.65; Ta 1.59 1.23 1.82; Al -1.18 2.56 -0.13; Ta 2.52 0.68 -1.27; Ta 0.36 -1.40 2.57; Al -1.32 0.81 2.55; N -0.42 2.26 -1.91; Ta -2.97 -0.14 0.35; N -0.62 2.38 1.72; N 1.94 2.45 0.10; N 0.22 -3.08 0.78; N -1.21 -2.35 -1.83; N 2.25 -0.67 2.22; N 2.88 -1.37 -1.06; N -2.78 1.82 -0.76; N -3.01 -0.58 -1.68; Al 1.21 2.96 -1.50"}, "host_atoms_displaced_over_1_Å_at_the_start": {"N": 1}, "rise_in_the_cell's_pressure_on_insertion_GPa": 2.26, "estimated_change_at_a_relaxed_volume_eV": {"solution_energy": -0.06, "barrier": -0.02}, "at_the_top": {"neighbours": {"Ta": {"count": 5, "shortest_Å": 2.51, "mean_Å": 2.84}}, "charge_e": -0.71, "volume_Å³": 21.4, "moment_μB": 0.0, "atoms_near": "Ta 1.13 -2.17 0.53; N -0.33 2.45 -0.60; Ta 0.57 1.13 -2.29; Ta 2.63 0.62 0.03; N -0.88 -2.61 -0.20; N -2.89 -0.68 -0.26; Al -2.05 1.86 -1.16; Ta -1.92 -1.14 -2.03; Al -1.08 2.67 1.18; N -2.60 1.79 0.61; Al 1.36 2.95 -0.16; N -1.62 0.90 -2.70; Ta -2.87 -0.17 1.73; N -1.31 -0.80 3.02; N 3.09 -1.46 0.24; Al 0.71 -1.70 -2.92; N 2.05 2.39 1.43"}, "moving_most_across_the_top": "N, 2.8 Å from the guest", "at_the_end": {"neighbours": {"Al": {"count": 1, "shortest_Å": 2.72, "mean_Å": 2.72}, "Ta": {"count": 5, "shortest_Å": 2.46, "mean_Å": 2.76}}, "charge_e": -0.94, "volume_Å³": 22.5, "moment_μB": 0.0}, "jump_Å": 2.02, "neighbours_left_behind": 4, "other_atoms_that_moved_over_1_Å": ["Ta 1.1"], "band": [[0.0, 0.0], [0.1, 0.07], [0.1, 0.06], [0.6, 0.76], [1.1, 1.02], [1.4, 0.87], [1.4, 0.98], [1.4, 1.18], [1.6, 1.0], [2.0, 0.85]], "other_bands'_tops_eV": ["2.45", "5.15 (unfinished)"], "proposed_paths_that_gave_no_band": 1, "moved_with_spin": false, "rise_in_the_cell's_pressure_from_start_to_top_GPa": 0.24}}, {"cell": 2, "solution_energy_eV": {"r²SCAN": 1.96, "PBEsol": 1.82, "RPBE": 1.95}, "barrier_eV": {"r²SCAN": 2.14, "PBEsol": 1.74, "RPBE": 1.93}, "top_over_the_element_eV": {"r²SCAN": 4.1, "PBEsol": 3.56, "RPBE": 3.88}, "end_over_start_eV": {"r²SCAN": 0.42, "PBEsol": 0.02, "RPBE": 0.31}, "log10_of_the_hop's_rate_per_s": {"100 °C": {"r²SCAN": -15.9, "PBEsol": -10.6, "RPBE": -13.2, "spread": 5.3}, "400 °C": {"r²SCAN": -2.8, "PBEsol": 0.1, "RPBE": -1.3, "spread": 2.9}}, "in_r²SCAN": {"start's_distance_from_the_void_Å": 1.2, "at_the_start": {"neighbours": {"N": {"count": 2, "shortest_Å": 1.94, "mean_Å": 1.96}, "Ta": {"count": 5, "shortest_Å": 2.64, "mean_Å": 2.89}}, "charge_e": 0.41, "volume_Å³": 15.9, "moment_μB": 0.0}, "host_atoms_displaced_over_1_Å_at_the_start": {}, "rise_in_the_cell's_pressure_on_insertion_GPa": 1.37, "estimated_change_at_a_relaxed_volume_eV": {"solution_energy": -0.02, "barrier": 0.0}, "at_the_top": {"neighbours": {"Al": {"count": 2, "shortest_Å": 2.5, "mean_Å": 2.51}, "N": {"count": 1, "shortest_Å": 2.23, "mean_Å": 2.23}, "Ta": {"count": 3, "shortest_Å": 2.47, "mean_Å": 2.86}}, "charge_e": -0.21, "volume_Å³": 19.8, "moment_μB": 0.0, "atoms_near": "N 2.10 0.40 0.64; Ta 1.15 2.06 -0.71; Al -1.54 -1.65 -1.09; Al 1.64 -1.45 1.22; N -2.50 -0.11 -0.42; N -0.67 -0.87 -2.61; N 0.49 2.45 1.39; N -0.81 -0.29 2.79; N -1.22 2.53 -1.10; Ta -1.02 1.14 -2.60; Ta -2.59 -0.05 1.72; N 0.29 -2.71 1.67; Al -2.91 1.76 -0.57; N 0.86 1.74 -2.97; N 2.89 -2.10 -0.08"}, "moving_most_across_the_top": "the guest", "at_the_end": {"neighbours": {"Al": {"count": 2, "shortest_Å": 2.7, "mean_Å": 2.72}, "N": {"count": 1, "shortest_Å": 2.2, "mean_Å": 2.2}, "Ta": {"count": 5, "shortest_Å": 2.58, "mean_Å": 2.71}}, "charge_e": null, "moment_μB": 0.0}, "jump_Å": 3.13, "neighbours_left_behind": 5, "other_atoms_that_moved_over_1_Å": [], "band": [[0.0, 0.0], [0.1, 0.12], [0.2, 0.17], [0.4, 0.53], [0.5, 1.02], [0.8, 1.6], [1.3, 1.66], [1.6, 2.01], [2.5, 0.98], [3.0, 0.5], [3.1, 0.23]], "other_bands'_tops_eV": ["2.03", "2.06", "2.06", "2.50 (unfinished)", "2.77 (unfinished)", "3.04 (unfinished)"], "moved_with_spin": false, "rise_in_the_cell's_pressure_from_start_to_top_GPa": -0.03}}, {"cell": 3, "doubts": ["Some of these results are doubtful; see the notes after them."], "barrier_eV": {"PBEsol": 0.65, "RPBE": 0.24}, "end_over_start_eV": {"r²SCAN": -0.2, "PBEsol": 0.11, "RPBE": -0.27}, "log10_of_the_hop's_rate_per_s": {"100 °C": {"r²SCAN": 6.9, "PBEsol": 4.1, "RPBE": 9.7, "spread": 5.6}, "400 °C": {"r²SCAN": 9.8, "PBEsol": 8.3, "RPBE": 11.4, "spread": 3.1}}, "in_r²SCAN": {"start's_distance_from_the_void_Å": 2.5, "at_the_start": {"neighbours": {"Al": {"count": 1, "shortest_Å": 2.51, "mean_Å": 2.51}, "N": {"count": 1, "shortest_Å": 2.03, "mean_Å": 2.03}, "Ta": {"count": 6, "shortest_Å": 2.5, "mean_Å": 2.72}}, "charge_e": -0.5, "volume_Å³": 17.2, "moment_μB": 0.0, "atoms_near": "N -1.30 -0.18 1.55; Ta 2.28 0.15 -1.02; Al -1.78 -1.68 0.55; Ta 0.77 2.41 -0.54; Ta 0.85 -2.28 -0.91; Ta 0.16 1.34 2.25; Ta -0.44 0.61 -2.81; N -0.95 2.32 -1.74; N 0.83 -2.70 1.16; Ta 2.32 -1.22 1.68; N -1.20 -2.83 -0.79; N -0.59 2.97 1.09; N -2.28 -0.23 -2.29; Ta -0.18 -1.69 2.95; N 2.95 -1.97 -0.30"}, "host_atoms_displaced_over_1_Å_at_the_start": {"Al": 1, "N": 1}, "rise_in_the_cell's_pressure_on_insertion_GPa": 1.08, "estimated_change_at_a_relaxed_volume_eV": {"solution_energy": -0.02, "barrier": -0.11}, "at_the_top": {"neighbours": {"Al": {"count": 1, "shortest_Å": 2.47, "mean_Å": 2.47}, "Ta": {"count": 7, "shortest_Å": 2.49, "mean_Å": 2.73}}, "charge_e": -1.2, "volume_Å³": 19.6, "moment_μB": 0.0, "atoms_near": "Al -2.24 -1.01 -0.25; Ta 1.58 0.23 -1.91; Ta -0.74 1.99 1.32; Ta 2.09 -1.21 0.84; N -2.40 0.84 0.35; Ta -0.56 -1.64 2.07; N 0.49 -2.67 0.30; Ta 2.27 1.68 0.71; Ta 0.44 -2.30 -1.77; Ta 0.29 2.59 -1.58; N 2.46 -1.85 -1.20; N -1.66 -2.43 -1.56; N -1.03 3.41 -0.04"}, "moving_most_across_the_top": "Al, 2.5 Å from the guest", "at_the_end": {"neighbours": {"Al": {"count": 2, "shortest_Å": 2.35, "mean_Å": 2.52}, "Ta": {"count": 6, "shortest_Å": 2.55, "mean_Å": 2.64}}, "charge_e": null, "moment_μB": 0.0}, "jump_Å": 3.75, "neighbours_left_behind": 6, "other_atoms_that_moved_over_1_Å": ["Al 1.1"], "band": [[0.0, 0.0], [0.9, 0.2], [1.0, 0.48], [1.1, 0.25], [1.2, 0.12], [1.5, 0.2], [2.5, 0.24], [3.5, -0.38], [3.7, -0.96], [3.7, -0.73], [3.8, -0.18]], "band's_warnings": ["neb_end_point"], "other_bands'_tops_eV": ["0.92", "0.96", "0.92 (unfinished)", "2.83 (unfinished)"], "moved_with_spin": false, "rise_in_the_cell's_pressure_from_start_to_top_GPa": 1.51}, "notes_on_the_results": {"doubts": ["Between its ends the band dips 0.8 eV below both, so the barrier isn't that of leaving the lowest state on the way."]}}, {"cell": 3, "solution_energy_eV": {"r²SCAN": 1.57, "PBEsol": 1.31, "RPBE": 1.57}, "barrier_eV": {"r²SCAN": 1.07, "PBEsol": 0.97, "RPBE": 1.0}, "top_over_the_element_eV": {"r²SCAN": 2.64, "PBEsol": 2.28, "RPBE": 2.57}, "end_over_start_eV": {"r²SCAN": -0.43, "PBEsol": -0.56, "RPBE": -0.46}, "log10_of_the_hop's_rate_per_s": {"100 °C": {"r²SCAN": -1.6, "PBEsol": -0.3, "RPBE": -0.6, "spread": 1.3}, "400 °C": {"r²SCAN": 5.1, "PBEsol": 5.9, "RPBE": 5.7, "spread": 0.8}}, "in_r²SCAN": {"start's_distance_from_the_void_Å": 1.8, "at_the_start": {"neighbours": {"Al": {"count": 2, "shortest_Å": 2.39, "mean_Å": 2.52}, "Ta": {"count": 5, "shortest_Å": 2.81, "mean_Å": 2.96}}, "charge_e": null, "moment_μB": 0.0}, "host_atoms_displaced_over_1_Å_at_the_start": {"Al": 1}, "rise_in_the_cell's_pressure_on_insertion_GPa": 1.28, "estimated_change_at_a_relaxed_volume_eV": {"solution_energy": -0.03, "barrier": -0.07}, "at_the_top": {"neighbours": {"Al": {"count": 2, "shortest_Å": 2.29, "mean_Å": 2.39}, "Ta": {"count": 4, "shortest_Å": 2.52, "mean_Å": 2.65}}, "charge_e": null, "moment_μB": 0.0, "atoms_near": "Al -2.27 0.28 -0.05; Al 1.11 -2.22 0.22; Ta 2.50 0.23 -0.20; Ta -0.35 1.25 -2.18; Ta 1.15 0.83 2.31; Ta 0.89 -1.44 -2.25; N -0.84 0.13 2.78; N 2.14 2.04 0.87; N -0.32 3.29 -1.13; N -3.16 -0.69 -1.40; Al -0.68 -3.36 -0.98; Al -2.02 -1.65 -2.47"}, "moving_most_across_the_top": "Al, 2.5 Å from the guest", "at_the_end": {"neighbours": {"Al": {"count": 2, "shortest_Å": 2.55, "mean_Å": 2.67}, "Ta": {"count": 5, "shortest_Å": 2.61, "mean_Å": 2.86}}, "charge_e": null, "moment_μB": 0.0}, "jump_Å": 2.46, "neighbours_left_behind": 4, "other_atoms_that_moved_over_1_Å": ["Al 2.8", "Al 1.7", "Al 1.3"], "band": [[0.0, 0.0], [1.0, 0.34], [1.3, -0.02], [1.4, 0.4], [1.7, 1.06], [2.0, 0.35], [2.5, -0.42]], "band's_warnings": ["neb_end_point"], "other_bands'_tops_eV": ["1.56", "1.67", "3.48 (unfinished)", "4.64 (unfinished)"], "proposed_paths_that_gave_no_band": 1, "moved_with_spin": false, "rise_in_the_cell's_pressure_from_start_to_top_GPa": 1.0}}], "run_times": ["a search for paths on the learned potential PET-MAD-S 1.6 (113 atoms): 3,388 s on 16 vCPUs (AMD EPYC).", "r²SCAN relaxations and elastic bands in our DFT code, for a guest in a void, 14 runs (113 atoms): 51 to 203 s each on one H100.", "searches for saddles and their ends with a learned potential, and not DFT, 7 runs (113 atoms): 82 to 211 s each on one shared H100.", "searches for lower electronic states, and single points in r²SCAN, PBEsol and RPBE, in our DFT code, 6 runs (113 atoms): 102 to 138 s each on one H100.", "a search for paths on the learned potential PET-MAD-S 1.6 (113 atoms): 1,565 s on 4 vCPUs (Intel Xeon).", "r²SCAN relaxation of an element's crystal in our DFT code (2 atoms): 7 s on 8 vCPUs (AMD EPYC).", "PBEsol relaxation of an element's crystal in our DFT code (2 atoms): 6 s on 8 vCPUs (AMD EPYC).", "RPBE relaxation of an element's crystal in our DFT code (2 atoms): 7 s on 8 vCPUs (AMD EPYC).", "searches for lower electronic states, and single points in r²SCAN, PBEsol and RPBE, in our DFT code, 3 runs (112 atoms): 40 to 44 s each on one H200."]}